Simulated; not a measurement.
{"formula": "Sr5Al9", "space_group": "R-3m", "property": "vacancy", "of": {"defect": "Sr vacancy", "site": ["Sr", "3a", 0, 0, 0], "charge": 0}, "method": {"name": "r²SCAN supercell, relaxed in a fixed cell", "program": "dft", "known_error": "In 25 pure metals the vacancy's energy was 0.3 eV from the measured one on average and up to 1.1 eV off; no alloy or metallic compound was checked, and of magnetic compounds only two oxides, whose O vacancies were 0.3 and 0.9 eV too high."}, "notes": ["It is in a supercell of 56 atoms that repeats every 11.7 Å.", "Its cell was run without spin, so no moment was looked for.", "In the compound the chemical potential of Sr is at most its element's, and wherever it is lower, the vacancy costs less by as much.", "An element's sites are numbered in the order in which the structure lists them."], "structure": {"cell": {"a": 5.861, "c": 35.612}, "sites": [["Sr", "3a", 0, 0, 0], ["Sr", "6c", 0, 0, 0.1832], ["Sr", "6c", 0, 0, 0.283], ["Al", "3b", 0, 0, 0.5], ["Al", "6c", 0, 0, 0.3764], ["Al", "18h", 0.1632, 0.8368, 0.1011]], "relaxed_in": "r²SCAN", "starting_structure": "a measured one from the Crystallography Open Database"}, "values": {"formation_energy_with_its_atom_put_in_its_element_eV": 1.8, "the_same_with_no_atom_moved_eV": 2.13, "element_as": "fcc Sr (space group Fm-3m, ferromagnetic in r²SCAN, unlike the real metal; the moments lower that metal by about 8 meV per Sr atom)", "change_of_net_moment_muB": null}, "ground_state": {"method": "r²SCAN", "program": "dft", "energy_above_hull_meV_per_atom": 0, "magnetic_order": "none"}, "notes_on_the_results": {"notes": ["Of the sites that DFT relaxed, the cheapest is Sr1.", "Relaxing moves the nearest atoms: 12 Al by 0.07 Å outwards on average; 6 Sr by 0.19 Å inwards.", "A learned potential (PET-OMat) gave DFT its first guesses, and found no other low minimum by pushing the atoms around this vacancy. Also relaxed: Sr2, 0.12 eV higher (its largest move is Sr's 0.24 Å); Sr3, 0.15 eV higher (its largest move is Sr's 0.46 Å)."]}, "run_times": {"this_property": ["The learned potential PET-OMat, relaxations of a supercell with a vacancy (55 atoms, 3 defect positions): 44 s on 16 vCPUs (AMD EPYC).", "r²SCAN relaxation in a fixed cell, 5 runs (16 k-points): from 19 s (56 atoms, 4 steps) to 29 s (55 atoms, 5 steps) on 16 vCPUs (Intel Xeon), summing to 2.0 min.", "r²SCAN single point, 7 runs: from 7 s (55 atoms, 16 k-points) to 91 s (55 atoms, 100 k-points) on 16 vCPUs, summing to 4.3 min.", "r²SCAN single point (14 atoms, 64 k-points): 9 s on 4 vCPUs (Intel Xeon).", "Together these used 1.9 vCPU-hours.", "Its runs, timed or not, include those on the perfect crystal, but not any shared ones behind its element's energy."]}}